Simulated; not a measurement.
{"formula": "Ca4Cu2Al3", "space_group": "C2/m", "property": "relaxed structure and formation energy", "method": {"name": "r²SCAN", "program": "dft", "known_error": "On alloys and other crystals with few anions or none in our tests, it missed measured formation enthalpies by 0.05 eV per atom and volumes by 1.5% on average. Its competing phases and elements may have used any of our builds. Put on one zero, their energies agreed within 0.13 meV per atom in nine of ten, but about one magnetic run in fifty ended in another state."}, "notes": ["A learned potential took the relaxation's first steps, and DFT finished it. No distortion of lower symmetry was looked for, except any that an order of spins or orbitals brings, so the crystal may be unstable against one.", "The hull is built from a list of measured and predicted phases of these elements, in the same method. Most of those were relaxed by a learned potential and then loosely by DFT, which in a few left the potential's cell as it was.", "In our tests the cohesive energies of 22 transition metals missed by 0.4 eV per atom on average, and a compound carries its elements' errors in proportion.", "The states at the Fermi level are averaged over about 0.1 eV.", "A label such as Ca1 counts that element's sites, in the structure's order.", "The formation energy is relative to fcc Ca, fcc Cu and fcc Al.", "Our list of phases has no other structure of this formula, so none was compared."], "values": {"formation_energy_eV_per_atom": -0.215, "energy_above_hull_meV_per_atom": 53, "cohesive_energy_eV_per_atom": 3.2, "band_gap_eV": 0.0, "states_at_fermi_level_per_eV_per_atom": 0.48, "unenhanced_sommerfeld_coefficient_mJ_per_K2_per_mol_of_atoms": 1.13, "density_g_per_cm3": 2.83, "volume_Å3_per_atom": 24.05, "magnetic_order": "none", "dimensions_of_bonding": 3, "is_polar": false, "nearest_neighbours_Å": {"Cu–Al": 2.54, "Ca–Cu": 2.89}, "neighbours": {"Ca1": "3 Cu (2 at 3.13 and 1 at 3.18 Å), 4 Al (1 at 3.28, 2 at 3.30 and 1 at 3.37 Å) and 5 Ca (2 at 3.51, 1 at 3.54 and 2 at 3.67 Å)", "Ca2": "2 Cu at 2.89 and 3.18 Å, 6 Al (2 at 3.26, 2 at 3.28 and 2 at 3.35 Å) and 4 Ca (1 at 3.51, 1 at 3.54 and 2 at 3.67 Å)", "Cu": "4 Al (2 at 2.54 and 2 at 2.56 Å), 5 Ca (1 at 2.89, 2 at 3.13 and 2 at 3.18 Å) and 1 Cu at 2.99 Å", "Al1": "4 Cu at 2.54 Å, 2 Al at 2.69 Å and 6 Ca (4 at 3.35 and 2 at 3.37 Å) [icosahedron]", "Al2": "2 Cu at 2.56 Å, 1 Al at 2.69 Å and 7 Ca (2 at 3.26, 3 at 3.28 and 2 at 3.30 Å)"}, "lowest_mixture_of_other_formulas": [{"formula": "Ca8Al3", "space_group": "P-1", "share_of_atoms": 0.353, "formation_energy_eV_per_atom": -0.185, "structure_is_from": "the Materials Project"}, {"formula": "CaCuAl2", "space_group": "Cmcm", "share_of_atoms": 0.336, "formation_energy_eV_per_atom": -0.362, "structure_is_by_analogy": true}, {"formula": "Ca3Cu4Al2", "space_group": "C2/m", "share_of_atoms": 0.311, "formation_energy_eV_per_atom": -0.261, "structure_is_from": "Alexandria"}], "energy_above_that_mixture_meV_per_atom": 53}, "structure": {"cell": {"a": 15.274, "b": 4.112, "c": 7.253, "beta": 108.12}, "sites": [["Ca", "4i", 0.232, 0, 0.1808], ["Ca", "4i", 0.4167, 0, 0.6209], ["Cu", "4i", 0.4144, 0, 0.058], ["Al", "2a", 0, 0, 0], ["Al", "4i", 0.0907, 0, 0.7362]], "relaxed_in": "r²SCAN", "before_relaxation": {"source": "a calculated one from the Alexandria database", "space_group": "C2/m", "cell": {"a": 16.097, "b": 3.916, "c": 7.404, "beta": 108.72}, "sites": [["Ca", "4i", 0.2338, 0, 0.1945], ["Ca", "4i", 0.4223, 0, 0.6241], ["Cu", "4i", 0.4068, 0, 0.0413], ["Al", "2a", 0, 0, 0], ["Al", "4i", 0.0941, 0, 0.7408]]}}, "notes_on_the_results": {"notes": ["No lower state came from starting with parallel or opposed spins."]}, "run_times": {"relaxation_and_ground_state": ["The learned potential PET-MAD, first guess at the structure, which DFT may not use (9 atoms): 13 s on 4 vCPUs (AMD EPYC).", "r²SCAN single point, 3 runs (9 atoms): from 11 s (192 k-points, light settings) to 23 s (48 k-points, spin-polarised) on 4 vCPUs (AMD EPYC), summing to 47 s.", "r²SCAN single point, 8 runs: from 9 s (9 atoms, 432 k-points) to 30 s (18 atoms, 96 k-points, spin-polarised, light settings) on 16 vCPUs (AMD EPYC), summing to 2.1 min.", "r²SCAN relaxation, 2 runs (9 atoms): 15 s (200 k-points, 7 steps) and 24 s (432 k-points, 8 steps) on 16 vCPUs (AMD EPYC).", "r²SCAN single point with band energies (9 atoms, 225 k-points, bands at 282 k-points): 14 s on 16 vCPUs (AMD EPYC).", "Together these used 51 vCPU-minutes."]}}